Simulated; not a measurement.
{"defect": "interstitial O", "place": "9.4 Å from the electrode's outer plane at interface 1, in the amorphous SiO₂", "stack": "amorphous SiO₂ between Ru(0001) electrodes with 1.1 more O per nm²", "series": ["Interstitial O, in a stack of amorphous SiO₂ between Ru(0001) electrodes with 1.1 more O per nm², by its depth", "Interstitials in the middle of the oxide, in a stack of amorphous SiO₂ between Ru(0001) electrodes with 1.1 more O per nm², by the element", "Interstitial O in the middle of the oxide, for amorphous SiO₂ between electrodes, by the electrode"], "model": "The clean cell has 185 atoms and an area of 95 Å², with sides of 9.8 and 9.8 Å. It repeats the electrode and the oxide with no vacuum, so it's a shorted capacitor with two interfaces, whose outer planes of metal are 21.1 Å apart. The electrode is 5 atomic planes of hcp Ru(0001). It has r²SCAN's lattice. The oxide has 1 O atom beyond its formula for each interface. The learned potential PET-MAD melted the oxide and cooled it over 19 ps to its bulk's density, with springs that kept the electrode whole, the silica fully bonded and the layers from mixing. r²SCAN took the lowest of 2 such stacks, tried 14 local disturbances on it (none of the last round lowered it by over 0.06 eV), and relaxed its atoms and period. A later switch of two bonds lowered it by 0.7 eV, and is included. It is one model, and a real interface has many structures. A barrier comes from a straight line through the oxide's inner potentials, extended towards the metal, though in a glass they can bend. ", "method": "Plane-wave PAW DFT, with waves that fade out about a cutoff of 510 eV and end at 561, a shifted 2×2×1 k-mesh and 0.2 eV of Gaussian smearing, extrapolated to none. The meta-GGA r²SCAN and the screened hybrid HSE06 each relaxed all the atoms, and the meta-GGA LAK is a single point on r²SCAN's structures. Each functional's last run had a search for lower electronic states, and a free spin unless a note says otherwise. A hybrid gives the oxide the widest gap of these, and is the least suited to the metal. The learned potential PET-MAD relaxed 53 starts at this site. r²SCAN relaxed 9 of the resulting forms, and then the lowest with its ions moved as for a higher and a lower charge. HSE06 began from r²SCAN's lowest, from any near rival of another charge, and with those moves if a level lay near the Fermi level. Before r²SCAN's lowest form was chosen, another learned potential relaxed 64 distortions of the best so far, and r²SCAN relaxed 3 of the new forms that it gave. The lattice is the clean stack's. Every formation energy includes r²SCAN's step to a 4×4×1 mesh, which is +0.03 eV. The oxide's band edges are its bulk's in the same functional, lined up by the potential at its inner atoms. A glass's lie in the tails of its bands. The cell is neutral, so any charge on the defect comes from the electrodes, whose Fermi level sets it. Every value is for this cell's 10.5 × 10¹³ defects per cm², with no correction to a lone defect. Inside the oxide that density favours smaller charges, lowers a positive defect's levels and raises a negative one's. No value has vibrations or temperature.", "known_errors": "Against 10 measured barriers for electrons, in stacks with stoichiometric interfaces, HSE06 was 1.34 eV off on average (42% of their size), mostly too low. That failed our check, as it did no better between like cases than predicting no change. Against 8 measured barriers for electrons, in stacks with oxidised interfaces, HSE06 was 0.80 eV off on average (25% of their size), mostly too low. That failed our check, as it did no better between like cases than predicting no change. A defect's shift of the barrier had the measured sign in 9 of 9 cases in HSE06, as a median over sites, though 7 of those medians were under 0.1 eV. No formation energy or size of a shift was checked. Where this model's barriers differ from a real gate's, a defect inside the oxide can take another charge there, and its energy differs by about its charge times that. In r²SCAN, doubling the cell's area (at one k-point) lowered the formation energies of charged defects inside the oxide by 0.07 to 0.21 eV in HfO₂ (four cases, averaging 3.5% of their mean size) and by 0.4 to 0.5 eV in SiO₂ (three, 23%). It moved two in amorphous Al₂O₃ by −0.1 and +0.7 eV, the second of which had rebuilt the small cell's glass, and two at an interface by up to 0.06 eV. A harder search, from other random starts, agreed within 0.02 eV in 22 of 23 sampled cases, and lowered one O vacancy in a glass by 1.4 eV (23%). Both used only PET-MAD. Further starts from another learned potential lowered 5 of 50 cases by over 0.1 eV, by a median of 0.4 eV (19%) and up to 4.8, and the method says whether this case had those. No search annealed, so a lower form can still be missed, above all in a glass.", "notes": ["By a continuum model that is good to about a factor of two, with a charge of −1 its periodic copies raise the formation energy by roughly 0.4 eV, against a lone defect's between the same electrodes.", "With a free spin HSE06 makes a false magnet of this electrode (0.32 μB on its average atom), which its values here include.", "In HSE06 the spins of far atoms differ from the clean stack's, which adds noise to that energy.", "Only places within 3 to 4 Å of one void were tried, and in a glass a search from 1 Å away has ended half an eV apart."], "conventions": "A formation energy exchanges atoms with O₂ molecules. Edges and peaks count from the Fermi level, and the near atoms' places from the defect, with z rising through the oxide from interface 1 to 2. The barrier runs from the Fermi level to the oxide's conduction edge, and HSE06's is for its own relaxed stack. The bands' shift fades towards a far electrode because the two are shorted. A peak is one in the density of Kohn–Sham states on the oxide's atoms near the defect, between −5 and +2.8 eV, and isn't a charge transition level. An orbital of both spins that lay wholly on those atoms would count as two states. The defect's charge state counts from the clean site, and is inferred from the count of electrons, the spin and the electrode's gain of Bader electrons, where those agree. Other charge states are given if they were found within 0.7 eV in r²SCAN, or 0.35 in HSE06. The electrode's gain is a tenth to four fifths of the charge, since the oxide's polarisation offsets part of it, and its outer layer can take part.", "formation_energy_eV": {"HSE06": 1.27, "LAK": 0.75, "r²SCAN": 0.98}, "inferred_charge_state": {"HSE06": "−1", "LAK": "−1", "r²SCAN": "−1"}, "other_charge_states_found_eV_higher": {"HSE06": {"0": 0.3}, "LAK": {"0": 0.7}, "r²SCAN": {"0": 0.53}}, "electron_barrier_of_the_clean_interface_eV": {"HSE06": 3.37, "LAK": 2.76, "r²SCAN": 3.07}, "agreement_of_the_functionals": {"formation_energy": "the same sign in all, with a spread of 0.52 eV, or 52% of its mean size"}, "relaxed_structure": {"HSE06": {"bonds_angstrom": {"O186": {"Si117": 1.58, "Si128": 1.77}}, "broken_bonds_angstrom": {"Si117–O170": 3.75}, "largest_move_of_a_host_atom_angstrom": {"within 5 Å": 1.76, "beyond": 0.82}, "near_atoms_angstrom": {"O186": [0.0, 0.0, 0.0], "Si117": [1.07, 1.15, -0.13], "Si128": [-1.73, -0.06, 0.33], "O87": [-1.75, 1.58, 0.32], "O159": [-2.01, -0.93, -1.07], "O98": [-1.51, -0.86, 1.78], "O143": [2.32, 0.74, -1.12], "O147": [1.74, 1.57, 1.3], "O132": [0.52, 2.53, -0.84], "O135": [0.56, -2.25, 2.49], "Si112": [-1.05, -2.22, 2.42], "O148": [-0.62, -3.1, -1.37], "O93": [-3.44, -0.03, 0.66], "Si134": [-2.06, -2.4, -1.62], "Si152": [-2.54, 2.87, -0.12], "Si79": [3.07, 1.16, 2.12], "O176": [3.82, 0.02, 1.3]}}, "r²SCAN": {"bonds_angstrom": {"O186": {"Si117": 1.58, "Si128": 1.77}}, "broken_bonds_angstrom": {"Si117–O170": 3.74}, "largest_move_of_a_host_atom_angstrom": {"within 5 Å": 1.69, "beyond": 0.79}}}, "other_minima_without_the_electronic_search": {"HSE06": [{"eV_higher": 0.3, "bonded_to": "one O and one Si"}], "r²SCAN": [{"eV_higher": 0.36, "bonded_to": "one Si", "spin_in_the_oxide_muB": 1.1}, {"eV_higher": 0.53, "bonded_to": "one O and one Si"}, {"eV_higher": 0.56, "bonded_to": "one O and one Si"}, {"eV_higher": 0.74, "bonded_to": "one O and one Si"}, {"eV_higher": 1.11, "bonded_to": "one O and one Si"}, {"eV_higher": 1.4, "bonded_to": "one O and one Si"}, {"eV_higher": 1.69, "bonded_to": "nothing", "spin_in_the_oxide_muB": 1.9}, {"eV_higher": 1.8, "bonded_to": "one O and one Si"}]}, "electrons": {"HSE06": {"oxide_edges_nearest_the_defect_in_the_clean_stack_eV": {"valence": -4.15, "conduction": 3.32}, "those_edges_as_the_layer_of_defects_shifts_them_eV": {"valence": -2.04, "conduction": 5.43}, "peaks_that_it_adds_in_that_gap": [{"eV": -1.5, "state": "filled", "states_on_the_near_atoms": 3.5, "mostly_on": ["O186", "O93", "O87"]}, {"eV": -1.11, "state": "filled", "states_on_the_near_atoms": 3.7, "mostly_on": ["O93", "O186", "O87", "O159"]}], "bader_electrons_gained_by_the_electrode": -0.59, "bader_charges": {"O186": -1.65, "Si117": 3.33, "Si128": 3.37}, "their_changes_from_the_clean_stack": {"Si117": 0.01, "Si128": 0.02}, "spin_on_the_near_atoms_muB": 0.0, "shift_of_the_oxide's_bands_eV_by_distance_from_that_interface": {"5 Å": 1.36, "8 Å": 2.05, "12 Å": 1.99, "15 Å": 1.19, "17 Å": 0.67}}, "LAK": {"oxide_edges_nearest_the_defect_in_the_clean_stack_eV": {"valence": -3.48, "conduction": 2.74}, "those_edges_as_the_layer_of_defects_shifts_them_eV": {"valence": -1.39, "conduction": 4.83}, "peaks_that_it_adds_in_that_gap": [{"eV": -0.75, "state": "filled", "states_on_the_near_atoms": 5.3, "mostly_on": ["O93", "O186", "O87"]}], "bader_electrons_gained_by_the_electrode": -0.58, "bader_charges": {"O186": -1.67, "Si117": 3.38, "Si128": 3.41}, "their_changes_from_the_clean_stack": {"Si117": 0.01, "Si128": 0.01}, "spin_on_the_near_atoms_muB": 0.0, "shift_of_the_oxide's_bands_eV_by_distance_from_that_interface": {"5 Å": 1.33, "8 Å": 2.02, "12 Å": 1.97, "15 Å": 1.19, "17 Å": 0.66}}, "r²SCAN": {"oxide_edges_nearest_the_defect_in_the_clean_stack_eV": {"valence": -3.33, "conduction": 3.03}, "those_edges_as_the_layer_of_defects_shifts_them_eV": {"valence": -1.28, "conduction": 5.08}, "peaks_that_it_adds_in_that_gap": [{"eV": -0.78, "state": "filled", "states_on_the_near_atoms": 3.4, "mostly_on": ["O186", "O93", "O87"]}, {"eV": -0.4, "state": "filled", "states_on_the_near_atoms": 3.7, "mostly_on": ["O93", "O186", "O87", "O159"]}], "bader_electrons_gained_by_the_electrode": -0.55, "bader_charges": {"O186": -1.65, "Si117": 3.35, "Si128": 3.38}, "their_changes_from_the_clean_stack": {"Si117": 0.01, "Si128": 0.02}, "spin_on_the_near_atoms_muB": 0.0, "shift_of_the_oxide's_bands_eV_by_distance_from_that_interface": {"5 Å": 1.31, "8 Å": 1.97, "12 Å": 1.92, "15 Å": 1.15, "17 Å": 0.64}}}, "run_times": ["search of the defect's forms with the learned potential PET-MAD, 2 runs (186 atoms): 263 to 319 s each on 16 vCPUs (Intel Xeon).", "relaxation with r²SCAN, 16 runs (185 to 186 atoms): 163 to 1,289 s each on 16 vCPUs (AMD EPYC, Intel Xeon).", "single point with r²SCAN, 4 runs (185 to 186 atoms): 195 to 753 s each on 16 vCPUs (AMD EPYC).", "relaxations with a learned potential, and not DFT (186 atoms): 11 s on one shared H100.", "single point with r²SCAN (186 atoms): 634 s on 32 vCPUs (Intel Xeon).", "single point with HSE06, 3 runs (185 to 186 atoms): 201 to 1,002 s each on one H200.", "relaxation with HSE06 (185 atoms): 164 s on one H100.", "single point with HSE06 (185 atoms): 198 s on one H100.", "relaxation with HSE06, 4 runs (185 to 186 atoms): 80 to 150 s each on one H200.", "single point with LAK, 3 runs (185 to 186 atoms): 747 to 1,582 s each on 16 vCPUs (AMD EPYC, Intel Xeon)."]}